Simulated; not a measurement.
{"formula": "BaMg2Si2", "space_group": "I4/mmm", "property": "Seebeck coefficient against doping and temperature", "of": {"carriers": "holes"}, "method": {"name": "Boltzmann equation at a constant relaxation time, on r²SCAN's bands with spin–orbit coupling", "program": "The DFT code and BoltzTraP2 26.3.1", "known_error": "In our tests on six undoped semimetals at 300 K, it had the wrong sign in four, and missed the measured coefficients by 9 to 177 μV/K. In later tests with the DFT code on ScAs and WSi₂, whose bands overlap by over 1 eV, it had the right signs, and missed their small coefficients by up to 7 μV/K. Our only test on a doped crystal whose bands overlap by over 0.1 eV in r²SCAN was Cu₃SbSe₄, which is really a semiconductor, and there it missed measured coefficients by up to 340 μV/K."}, "notes": ["BoltzTraP2 interpolated the bands from 738 k-points that symmetry leaves distinct, and misses further points near the edges by about 3 meV.", "Each mass is that of one parabolic band with as many holes and the same conductivity or Seebeck coefficient. Those are of the holes alone, and count the undoped crystal's own among them.", "The values without an axis are for grains of all orientations side by side.", "While one sign of carrier conducts, the coefficient depends on how the relaxation time changes with energy, and not on its length. The second set of values has scattering in proportion to the density of states, which in doped crystals missed measurements by more, nearly always falling short, and sometimes had the wrong sign. Among undoped semimetals it had the measured sign in CoSi, NbP, NbAs, TaAs and ScAs, but on r²SCAN's bands not in Fe₂VAl.", "Doping only moves the Fermi level in the static crystal's bands, which is crude at 10²¹ per cm³. Phonon drag and polarons are left out, and whether the crystal can be so doped or so heated isn't calculated."], "caution": "Some of these results are doubtful; see the notes after them.", "structure": {"cell": {"a": 4.652, "c": 11.024}, "sites": [["Ba", "2a", 0, 0, 0], ["Mg", "4d", 0, 0.5, 0.25], ["Si", "4e", 0, 0, 0.3878]], "relaxed_in": "r²SCAN", "starting_structure": "a measured one from the Crystallography Open Database"}, "values": {"net_doping_per_cm3": [1e+18, 1e+19, 1e+20, 1e+21], "seebeck_coefficient_microvolt_per_K": {"300 K": [2, 2, 4, 11], "600 K": [-1, -1, 3, 22], "900 K": [-11, -10, -6, 27]}, "seebeck_coefficient_with_scattering_by_density_of_states_microvolt_per_K": {"300 K": [9, 9, 9, -1], "600 K": [15, 15, 15, 7], "900 K": [18, 18, 17, 16]}, "seebeck_coefficient_by_axis_microvolt_per_K": {"a": {"300 K": [2, 2, 3, 9], "600 K": [4, 5, 6, 20], "900 K": [8, 8, 10, 28]}, "c": {"300 K": [4, 4, 6, 16], "600 K": [-16, -16, -8, 30], "900 K": [-56, -55, -46, 26]}}, "conductivity_over_relaxation_time_1e18_per_ohm_m_s": {"300 K": [78, 78, 79, 94], "600 K": [82, 82, 82, 96], "900 K": [90, 90, 90, 100]}, "conductivity_over_relaxation_time_by_axis_1e18_per_ohm_m_s": {"a": {"300 K": [89, 89, 89, 110], "600 K": [92, 92, 92, 110], "900 K": [97, 97, 97, 110]}, "c": {"300 K": [56, 56, 57, 73], "600 K": [63, 63, 63, 75], "900 K": [78, 78, 77, 81]}}, "undoped_seebeck_coefficient_microvolt_per_K": {"300 K": 2, "600 K": -1, "900 K": -11}, "undoped_seebeck_coefficient_with_scattering_by_density_of_states_microvolt_per_K": {"300 K": 9, "600 K": 15, "900 K": 18}, "undoped_seebeck_coefficient_by_axis_microvolt_per_K": {"a": {"300 K": 2, "600 K": 4, "900 K": 8}, "c": {"300 K": 4, "600 K": -17, "900 K": -56}}, "undoped_conductivity_over_relaxation_time_1e18_per_ohm_m_s": {"300 K": 78, "600 K": 82, "900 K": 90}, "undoped_conductivity_over_relaxation_time_by_axis_1e18_per_ohm_m_s": {"a": {"300 K": 89, "600 K": 92, "900 K": 97}, "c": {"300 K": 56, "600 K": 63, "900 K": 78}}, "undoped_carriers_of_each_sign_per_cm3": {"300 K": 4.1e+20, "600 K": 4.6e+20, "900 K": 5.7e+20}, "fermi_level_below_the_valence_band_top_eV": {"300 K": [0.26, 0.26, 0.28, 0.42], "600 K": [0.27, 0.27, 0.28, 0.42], "900 K": [0.27, 0.28, 0.29, 0.42]}, "conductivity_mass_in_electron_masses": {"300 K": [0.27, 0.27, 0.28, 0.36], "600 K": [0.29, 0.3, 0.3, 0.38], "900 K": [0.33, 0.33, 0.33, 0.4]}, "seebeck_mass_in_electron_masses": {"300 K": [0.8, 0.81, 0.81, 0.71], "600 K": [0.8, 0.8, 0.8, 0.82], "900 K": [0.82, 0.82, 0.82, 0.87]}, "highest_power_factor_over_relaxation_time_1e10_W_per_m_K2_s": {"300 K": 1.2, "600 K": 4.8, "900 K": 7.5}, "doping_at_that_power_factor_per_cm3": {"300 K": 8e+20, "600 K": 1e+21, "900 K": 1e+21}, "seebeck_coefficient_at_that_power_factor_microvolt_per_K": {"300 K": 11, "600 K": 22, "900 K": 27}, "overlap_of_these_bands_eV": 0.62}, "ground_state": {"method": "r²SCAN", "program": "dft", "energy_above_hull_meV_per_atom": 0, "magnetic_order": "none"}, "notes_on_the_results": {"notes": ["The undoped crystal's own electrons and holes change the coefficient by 10 μV/K or more up to 10²¹ per cm³ at 300 K, up to 10²¹ at 600 K and up to 10²¹ at 900 K, and the second set's often at heavier doping and lower temperature too. Those values, of which some even have their sign reversed, hang on the overlap, and on giving electrons and holes the same relaxation time. r²SCAN can close a real gap. HSE06 gives these bands no gap.", "The bands have an overlap of 0.62 eV, against an overlap of 0.63 eV without spin–orbit coupling. A narrow gap or an overlap can change much with the method, and these results with it.", "Within 0.3 eV of their top, the valence bands have maxima at a point near k = (0.26, 0, 1) (4 valleys) and at the zone-boundary point k = (0, 0, 1) (one valley, 0.16 eV lower). Here k is in the reciprocal axes of the conventional cell. Valleys with a barrier of under 15 meV between them count as one.", "If the real crystal has a gap, even HSE06 may leave it too narrow or closed, since the structure was relaxed without one, which can move the bonds that set it.", "The undoped values hang on the overlap, and the coefficient above all on the assumption that electrons and holes have the same relaxation time. At 600 and 900 K the two sets disagree even in its sign, so the bands alone don't settle it.", "The highest power factor is sought among the dopings of 10¹⁷ to 10²¹ per cm³ that give the coefficient the carriers' own sign, and leave the Fermi level within 0.5 eV of the overlap. At 600 and 900 K it is still rising at one of those limits. At 300, 600 and 900 K its coefficient is under 100 μV/K in size, so the carriers' own conduction of heat would leave a poor thermoelectric.", "The remaining notes are on the crystal's structure and ground state.", "Learned potentials relaxed some other structures of this formula and put them higher, and DFT didn't calculate them, so one may still be lower."]}, "run_times": {"this_property": ["r²SCAN+SOC single point with band energies, 4 runs (5 atoms, 512 k-points): from 10 s (bands at 48 k-points) to 20 s (bands at 258 k-points) on 16 vCPUs (AMD EPYC), summing to 65 s.", "BoltzTraP2, band interpolation and Boltzmann transport (5 atoms, 5 bands, 738 irreducible k-points): 20 s on 4 vCPUs (Intel Xeon).", "BoltzTraP2, band interpolation and search for valleys (5 atoms, 5 bands, 738 irreducible k-points): 20 s on 4 vCPUs (AMD EPYC).", "Together these used 20 vCPU-minutes."]}}